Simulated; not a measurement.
{"formula": "Na2CdGe2S6", "space_group": "Cc", "property": "band gap under pressure", "method": {"name": "r²SCAN, from cells of slightly less and more volume with the shape and atoms relaxed, at 0 K", "program": "dft", "known_error": "In our tests of r²SCAN on nine mostly stiff crystals without moments, the gap's dE/d ln V was on average 1.0 eV from the measured one and its dE/dP 7 meV per GPa, though a soft crystal's error per GPa can be many times that."}, "notes": ["The remaining notes are on the crystal's structure and ground state.", "The gap in r²SCAN is typically 20 to 30% too narrow, by our tests."], "structure": {"cell": {"a": 7.338, "b": 12.692, "c": 11.657, "beta": 98.74}, "sites": [["Na", "4a", 0, 0.0091, 0], ["Na", "4a", 0.109, 0.3001, 0.6366], ["Cd", "4a", 0.1693, 0.2503, 0.2895], ["Ge", "4a", 0.0419, 0.6385, 0.512], ["Ge", "4a", 0.3565, 0.0234, 0.7637], ["S", "4a", 0.0962, 0.0553, 0.2746], ["S", "4a", 0.1125, 0.4327, 0.8468], ["S", "4a", 0.304, 0.3417, 0.1265], ["S", "4a", 0.3497, 0.1864, 0.8159], ["S", "4a", 0.3707, 0.2804, 0.485], ["S", "4a", 0.3908, -0.0012, 0.575]], "relaxed_in": "r²SCAN", "starting_structure": "a measured one from the Crystallography Open Database"}, "values": {"gap_slope_with_pressure_meV_per_GPa": 43.9, "gap_slope_with_log_volume_eV": -1.11, "least_direct_gap_slope_with_log_volume_eV": -1.11, "hydrostatic_bulk_modulus_GPa": 25.2}, "ground_state": {"method": "r²SCAN", "program": "dft", "energy_above_hull_meV_per_atom": 0, "band_gap_eV": 2.8, "magnetic_order": "none"}, "notes_on_the_results": {"notes": ["With 2% less and more volume (steps of 0.02 in ln V), and the shape and atoms relaxed, the pressure changes by +0.54 and −0.47 GPa, which is a bulk modulus of 25.2 GPa. Each 1% of volume changes a by 0.53%, b by 0.21% and c by 0.29%, and the angles too.", "The r²SCAN gap changes by +20 meV when squeezed and by −24 meV when stretched, so dE/d ln V is −1.11 eV and dE/dP is 43.9 meV per GPa.", "The gap stays direct, so the least direct gap has nearly the same slope."]}, "run_times": {"this_property": ["r²SCAN relaxation in a fixed cell, 7 runs (22 atoms, 75 k-points): from 35 s (3 steps) to 58 s (6 steps) on 16 vCPUs (AMD EPYC), summing to 5.3 min.", "r²SCAN single point with band energies, 3 runs (22 atoms): from 19 s to 23 s (both of those: 18 k-points, bands at 50 k-points) on 16 vCPUs (AMD EPYC), summing to 63 s.", "Together these used 1.7 vCPU-hours."]}}